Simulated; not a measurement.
{"formula": "Cs2Cu2USe4", "space_group": "C2/m", "property": "electric field gradients and quadrupole couplings", "method": {"name": "r²SCAN+rVV10", "program": "dft", "known_error": "In our tests on 74 crystals, none a known magnet or with a U, 83 quadrupole couplings lay typically 10% from the measured ones, but small ones can be far off, and in four salts with nearly degenerate d orbitals Fe's Mössbauer splittings were mostly 1.6 to 3 times too large."}, "notes": ["The gradients are for atoms at rest. Vzz is the tensor's principal value of largest size. A coupling is the size of eQVzz/h, for the isotope's tabulated quadrupole moment Q (Stone, IAEA, INDC(NDS)-0833, 2021). A site's number counts its element's sites in the structure's order.", "Spin–orbit coupling is left out, which can move the gradients at and beside U. In our tests it moved some heavy elements' by next to nothing, and Bi's in Bi₂Se₃ by over half.", "The gradients are those of the magnetic state, whose order, uneven filling of the orbitals or slight distortion can give a site a gradient or an asymmetry that the structure's symmetry forbids. Where it makes a site's atoms differ, the largest is given. An NQR line leaves out the hyperfine field of that order, which would split it.", "The remaining notes are on the crystal's structure and ground state.", "A partly filled 5f shell has several states in r²SCAN, and a calculation can end in one that is up to 0.1 eV per atom above the lowest, with another gap and another ranking of the magnetic orders.", "The ground state's moments on uranium are the spins alone, without the orbital moments that spin–orbit coupling brings. The real moments on uranium, and their order, may be quite different, or they may vanish.", "r²SCAN puts the filled 5f levels of uranium too high and the empty ones too low, so the real gap may be much wider than r²SCAN's.", "r²SCAN+rVV10 can choose the wrong magnetic order, or give one to a crystal that really has none."], "values": {"sites": {"Cs": {"Vzz_1e21_V_per_m2": -9.24, "asymmetry": 0.02, "isotope": "133Cs", "quadrupole_coupling_size_MHz": 0.766, "highest_NQR_line_MHz": 0.164}, "Cu": {"Vzz_1e21_V_per_m2": -1.45, "asymmetry": 0.64, "Vzz_axis": "along b", "isotope": "63Cu", "quadrupole_coupling_size_MHz": 7.71, "highest_NQR_line_MHz": 4.11}, "U": {"Vzz_1e21_V_per_m2": null}, "Se1": {"Vzz_1e21_V_per_m2": -9.31, "asymmetry": 0.06}, "Se2": {"Vzz_1e21_V_per_m2": 9.82, "asymmetry": 0.08}}}, "structure": {"cell": {"a": 15.009, "b": 4.15, "c": 8.351, "beta": 108.12}, "sites": [["Cs", "4i", 0.1394, 0, 0.5602], ["Cu", "4i", 0.3216, 0, 0.0168], ["U", "2a", 0, 0, 0], ["Se", "4i", 0.1957, 0, 0.1551], ["Se", "4i", 0.4781, 0, 0.2234]], "relaxed_in": "r²SCAN+rVV10", "starting_structure": "a calculated one, made by putting other elements into a structure from the Materials Project or the Crystallography Open Database and relaxing it with the learned potential PET-OMat"}, "ground_state": {"method": "r²SCAN+rVV10", "program": "dft", "energy_above_hull_meV_per_atom": 0, "magnetic_order": "antiferromagnetic"}, "notes_on_the_results": {"notes": ["In 10²¹ V/m², Vzz comes out as +14.3 (asymmetry 0.08) at U. That isn't given as a value, since the f shell may be partly filled, and this calculation can't be relied on for which of its orbitals are filled.", "By Löwdin's projections, Cu's d orbitals hold 9.79 electrons, and dxy + dx²−y² − (dxz + dyz)/2 − dz² is −0.02, with z along the axis of Vzz. These counts move charge from anions to cations, so they compare only between sites with like neighbours, and to about 0.03 electron. A positive imbalance makes Vzz more positive, but uneven p orbitals, which aren't counted, often outweigh it."]}, "run_times": {"this_property": ["r²SCAN+rVV10 single point with electric field gradients (18 atoms, 80 k-points, spin-polarised): 95 s on 16 vCPUs (Intel Xeon).", "r²SCAN+rVV10 single point (18 atoms, 80 k-points, spin-polarised): 1.8 min on 16 vCPUs (Intel Xeon).", "Together these used 54 vCPU-minutes."]}}